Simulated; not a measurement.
{"series": "Cu(hfac)(cod)* + H* → Cu(cod)* + Hhfac* (cod is 1,5-cyclooctadiene, C8H12) (Hhfac is hexafluoroacetylacetone (enol), C5H2O2F6) (hfac is hexafluoroacetylacetonate, C5HO2F6), on the clean faces of conductors", "what_changes": "the face", "about": "These values are gathered from the members' own records, and the series may have further members that aren't given here. A pair of members is compared in the methods that have both. The methods disagree on it if two put it in opposite orders, each by more than any stated margin, and it's otherwise too close to tell if one is within that margin. Signs are counted likewise. A percentage is null where the mean size is within the margin. Agreement between methods doesn't show that they're right.", "quantities": [{"quantity": "the reaction's energy, in eV", "methods_and_checks": ["Plane-wave PAW DFT. rev-vdW-DF2 made the structures and vibrations, from starts that learned potentials proposed, and r²SCAN+rVV10, optB88-vdW and RPBE are single points on those structures. optB88-vdW is close kin to rev-vdW-DF2, so their agreement shows little, and RPBE has no dispersion, so it binds large fragments too weakly. A star marks what is adsorbed. Each fragment is alone in its cell on a clean face, where a film that grows is crowded and rough. Energies are electronic, with no zero-point energy unless they say so. Against 9 binding energies of H, O and small molecules on Ru, Rh and Ir, derived from measurements, the mean absolute error was 0.33 eV (29% of the mean size) in rev-vdW-DF2, 0.49 (43%) in r²SCAN+rVV10, 0.33 (29%) in optB88-vdW and 0.29 (25%) in RPBE. In rev-vdW-DF2, all of them were too strong. RPBE's error is mostly that of NH₃ and two alkanes, which it binds too weakly or not at all. In rev-vdW-DF2, 7 differences between them of over 0.2 eV (0.61 on average) were 25% off, and 100% had the right sign. So rev-vdW-DF2 missed our pass mark (0.2 eV and 25%, with differences under 50% off and 85% right in sign). Trends between faces are barely tested. No measured case had a halogen, a precursor or a large ligand, or was on Mo or a compound. In all 26 whole reactions that were checked against tabulated enthalpies (of metal halides, carbonyls and RuO₄), all four methods put the way from the gaseous precursor to the film too far uphill, by a mean 1.6 to 1.9 eV a molecule (47% to 57% of the mean size). Their spread doesn't show this error, and how it's shared among the steps is unknown."], "members": [{"member": "Cu(111)", "note": "Cu(hfac)(cod)* is taken as it lands from the gas, with no full bond from its Cu to the slab. A form with one may be much lower, and may be the one in which it lands on another face.", "rev-vdW-DF2": -0.01, "r²SCAN+rVV10": 0.2, "optB88-vdW": 0.1, "RPBE": -0.38}, {"member": "η₂-CuAl(001)", "note": "Cu(hfac)(cod)* is taken as it lands from the gas, with no full bond from its Cu to the slab. A form with one may be much lower, and may be the one in which it lands on another face. ", "rev-vdW-DF2": -0.47, "r²SCAN+rVV10": -0.56, "optB88-vdW": -0.18, "RPBE": -0.17}, {"member": "θ-CuAl₂(001)", "rev-vdW-DF2": -0.83, "r²SCAN+rVV10": -1.12, "RPBE": -0.67}, {"member": "θ-CuAl₂(101)", "rev-vdW-DF2": 0.21, "r²SCAN+rVV10": 0.16, "optB88-vdW": 0.41, "RPBE": -0.12}]}, {"quantity": "the barrier, as the rise from the reactants to the highest of them, the top and the products, in eV"}]}